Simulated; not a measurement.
{"formula": "CaFeCoSi2", "space_group": "I-4m2", "property": "altermagnetism and spin splitting", "method": {"name": "r²SCAN", "program": "dft", "known_error": "Its classing of a given order agreed with a second analysis for all 137 antiferromagnets in our tests, so it is as sure as the calculated order and structure."}, "notes": ["In the calculated order, spins are opposed in half of the Fe–Fe pairs at 3.92 Å and in all at 5.55 Å. The real crystal's pattern can be another.", "The remaining notes are on the crystal's structure and ground state.", "r²SCAN puts the magnetic metals Cr, Fe and Co too low in energy beside many of their compounds, so one that has been made can seem unstable, most of all where that element is among its competing phases.", "r²SCAN can give a metal moments that are too large, or that the real one lacks, and can choose the wrong order."], "caution": "The crystal's structure or ground state is in some doubt; see the notes after the results.", "values": {"is_altermagnet": false, "largest_spin_moment_within_a_sphere_μB": 1.55}, "structure": {"cell": {"a": 3.921, "c": 9.856}, "sites": [["Ca", "2a", 0, 0, 0], ["Fe", "2c", 0, 0.5, 0.25], ["Co", "2d", 0, 0.5, 0.75], ["Si", "4e", 0, 0, 0.3662]], "relaxed_in": "r²SCAN", "starting_structure": "a calculated one from the Alexandria database"}, "ground_state": {"method": "r²SCAN", "program": "dft", "energy_above_hull_meV_per_atom": 54, "magnetic_order": "antiferromagnetic", "kind_of_order_is_decided_in_this_method": false}, "notes_on_the_results": {"notes": ["It isn't an altermagnet, since a translation takes one spin's atoms to the other's, which makes the two spins' bands the same at every k-point. None of the orders that were searched is one.", "The remaining notes are on the crystal's structure and ground state.", "The magnetic order is undecided, since the lowest states are too close to rank with confidence.", "In its magnetic order, a distortion strains the crystal by up to 0.3%, which is averaged out in the structure that is given."]}}